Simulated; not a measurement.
{"material": "amorphous La₄₃Ga₃₇Nb₂₀ oxide", "nominal_atomic_percent": {"Ga": 13.7, "La": 15.93, "Nb": 7.41, "O": 62.96}, "how_its_cells_were_made": "The learned potential PET-MAD-S 1.6 cooled 6 melts of about 101 atoms (starting temperature 3500 to 4100 K) at 78 to 89 K/ps, with its pressure corrected to DFT's, to 45% of their starting temperature, and then to 300 K in a few ps. VASP, in r²SCAN+rVV10 without spin, then relaxed each glass's atoms and volume at 0 K. Springs kept the hot anions from pairing. So fast a quench leaves more disorder than a real glass has, and the composition may really crystallise or unmix.", "cell": "Number 3 of 6. One cell's values scatter about the glass's.", "atoms_in_the_cell": {"Ga": 14, "La": 16, "Nb": 8, "O": 65}, "structure": {"method": "A learned potential's quench, last relaxed in r²SCAN+rVV10 by our DFT code.", "cubic_cell_side_angstrom": 11.453, "positions_angstrom": {"Ga": [[0.78, 3.78, 1.04], [8.25, 0.44, 3.72], [9.78, 8.87, 8.51], [5.27, 8.33, 1.61], [6.79, 1.86, 7.55], [10.56, 1.22, 1.75], [10.89, 11.19, 10.3], [0.2, 0.6, 4.68], [7.83, 1.57, 10.53], [7.19, 9.06, 4.02], [9.12, 2.46, 5.66], [0.06, 3.73, 5.96], [7.16, 10.2, 7.22], [9.68, 0.98, 8.18]], "La": [[10.23, 9.08, 5.22], [2.79, 7.03, 10.84], [4.62, 11.25, 4.84], [5.46, 4.17, 10.06], [1.79, 10.33, 7.88], [5.53, 1.42, 1.51], [10.84, 7.02, 11.12], [8.42, 9.98, 0.85], [4.93, 10.11, 10.31], [4.65, 7.79, 7.47], [2.83, 4.81, 7.45], [5.86, 4.25, 5.38], [1.69, 10.31, 1.28], [8.47, 3.99, 1.75], [0.87, 6.03, 3.42], [8.98, 4.75, 8.48]], "Nb": [[2.78, 1.46, 10.55], [2.56, 3.03, 4.18], [2.23, 8.87, 4.54], [0.25, 6.77, 7.55], [8.94, 5.85, 4.71], [7.5, 6.64, 11.14], [3.84, 1.64, 7.53], [4.88, 5.11, 2.17]], "O": [[3.32, 9.33, 6.08], [9.68, 0.82, 4.95], [11.44, 4.78, 7.5], [9.98, 5.76, 3.09], [3.57, 1.66, 3.47], [4.02, 5.85, 9.18], [10.0, 3.86, 4.89], [3.0, 10.09, 3.39], [4.69, 5.78, 6.42], [6.91, 0.05, 11.18], [10.61, 11.12, 0.72], [11.04, 11.25, 8.35], [5.26, 3.09, 7.83], [3.87, 5.12, 0.66], [5.37, 6.85, 2.68], [6.39, 9.72, 5.55], [8.74, 9.27, 7.09], [9.89, 6.99, 8.75], [8.11, 5.23, 6.41], [7.55, 4.94, 3.81], [3.78, 8.81, 0.71], [9.0, 5.33, 11.06], [1.53, 4.62, 5.24], [11.4, 8.72, 7.52], [0.72, 10.47, 5.46], [7.98, 0.37, 7.72], [10.58, 6.7, 5.73], [6.24, 9.55, 2.54], [2.69, 2.64, 8.76], [9.87, 9.55, 10.19], [8.82, 7.75, 0.63], [2.85, 0.54, 6.43], [3.64, 0.31, 9.03], [3.33, 8.81, 9.15], [8.76, 1.32, 2.2], [9.57, 1.16, 10.06], [3.53, 0.21, 0.43], [1.31, 0.01, 10.41], [6.34, 8.25, 11.45], [0.51, 8.41, 3.74], [1.43, 3.56, 2.76], [1.02, 6.47, 9.28], [1.9, 7.04, 6.77], [6.46, 0.71, 3.69], [7.34, 2.46, 5.89], [10.6, 2.96, 1.17], [7.52, 2.74, 9.05], [5.87, 3.54, 2.42], [2.86, 7.3, 3.94], [3.6, 2.98, 5.94], [3.78, 4.53, 3.66], [0.86, 5.59, 0.9], [1.68, 2.65, 11.4], [6.52, 5.47, 0.72], [6.11, 9.4, 8.45], [7.16, 2.77, 0.25], [0.93, 2.17, 5.28], [5.46, 0.62, 7.03], [1.02, 8.46, 0.24], [4.44, 2.34, 10.94], [8.2, 7.61, 4.51], [9.99, 2.55, 7.3], [0.4, 0.54, 2.87], [8.7, 10.09, 3.48], [7.04, 6.11, 9.41]]}}, "density": {"method": "The volume that VASP's r²SCAN+rVV10 gave after the learned potential's quench.", "known_error": "It was 4% from the measured density (root mean square) in 45 oxide glasses and dense films.", "g_per_cm3": 5.51}, "thermal_conductivity": {"method": "Calculated by the harmonic theory of Allen and Feldman, in r²SCAN+rVV10 without spin, by our plane-wave PAW DFT code. That relaxed the cell's atoms again at its volume, to 0.003 eV/Å, and found its force constants by perturbation theory, at 500 eV and Γ. They were interpolated to 4×4×4 wavevectors, with the long-ranged forces of the Born charges. A mode's diffusivity sums its couplings to the others by the heat flux, and we gave that sum's delta function a Gaussian's standard deviation of 0.93 meV, which is four spacings of the lower half of the modes. The modes have Bose–Einstein statistics, and the structure is frozen at every temperature. Anharmonicity, the long free paths of sound waves, any electrons' heat and a film's interfaces are left out.", "known_error": "It usually reads low, and it failed its check on films. For about 55 bulk oxide glasses at room temperature, it gave a median 0.8 of the measured value, and 0.65 to 1.1 for eight in ten. About a quarter of those were measured as diffusivities, which we multiplied by our own heat capacities. For 19 oxide and nitride films the median was 0.8 too, but that range was 0.5 to 1.6, and it predicted the changes between one laboratory's films no better than assuming none. In–Zn and In–Ga–Zn oxides read 0.45 to 0.75, and no oxide of Hf or Zr could be checked. Other temperatures are nearly unchecked, and the cold values can be much lower still, as Si₃N₄'s was at 100 K.", "at_300_k_w_per_m_k": 0.725, "along_x_y_and_z_at_300_k_w_per_m_k": [0.745, 0.748, 0.681], "by_temperature_w_per_m_k": {"100 K": 0.409, "150 K": 0.537, "200 K": 0.624, "250 K": 0.683, "300 K": 0.725, "400 K": 0.776, "500 K": 0.804, "600 K": 0.821}}, "dielectric_response": {"method": "Perturbation theory in r²SCAN+rVV10 by our DFT code, on a shifted 2×2×2 mesh, with the ions' part from the harmonic modes at Γ. One soft mode can dominate that part in a cell.", "known_error": "These weren't themselves checked against measurements. In 356 oxide cells both constants were a median 2% above those of a method in VASP, whose static constant erred by about 25% against measured oxides. That one was 1.6 to 1.8 times too high for five of nine films with much La or Zr, and only 0.4 to 0.6 of the four highest measured constants, those of Nb₂O₅, SrTa₂O₆, LaLuO₃ and a bismuth borate.", "electronic_dielectric_constant": 3.98, "static_dielectric_constant": 19.3, "mean_born_charges_e": {"Ga": 2.93, "La": 4.15, "Nb": 5.47, "O": -2.33}}, "run_times": ["r²SCAN+rVV10 relaxation, perturbation theory with a field and Allen–Feldman sums in our DFT code (103 atoms): 680 s on 16 vCPUs (AMD EPYC)."]}